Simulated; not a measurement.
{"material": "PtGa₂ on 3C-SiC(001)", "family": "contacts to silicon carbide", "design": {"semiconductor": "3C-SiC", "face": "(001)", "contact": "PtGa2"}, "name": "PtGa₂ on 3C-SiC(001)", "semiconductor": "3C-SiC", "semiconductor_face": "(001)", "contact": "PtGa2", "contact_structure": "fluorite type", "contact_space_group": "Fm-3m", "spin": "none, so any magnetic order is left out", "terminating_element": null, "segregated_element": null, "method": "Periodic cells of alternating semiconductor and contact, each with two interfaces and its own orientation of the contact, which takes the strain. The learned potential PET-MAD chose each cell's endings and arrangement. Our DFT code then relaxed all but the semiconductor's middle in r²SCAN (PAW, 480 eV). A barrier joins r²SCAN's Fermi level to the bulk's HSE06 band edges through the electrostatic potential in that middle, with spin–orbit coupling in the valence edge. It and the interface energy are means of the cell's two interfaces. The interface energy is against the bulk semiconductor and the strained contact, whose strain energy is the learned potential's, at the chemical potentials given, which are in the middle of any range that is left free, and against the pure element for any added atoms. That with no reservoir has each cell at the potentials that favour it least, of those that the two crystals allow. A relaxation has settled once its forces are under 0.12 eV/Å and the next step promises under 0.03 eV, or once they are under 0.35 eV/Å and two steps have gained under 0.03 eV.", "check_against_measurements": {"summary": "This method failed its comparison with measurements on such contacts. Against 8 published barriers of cleanly laid or reacted contacts on bare 6H-SiC, it was 0.39 eV off (root mean square), and 0.18 eV too high on average. Seven more, on oxygen-covered 3C-SiC, were 0.71 eV too low. Over all 15, the difference between two contacts was 0.51 eV off, which is worse than the 0.41 eV of predicting none, and had the right sign in only 12 of 23 pairs that differ by 0.2 eV or more. Most compounds, and interface energies, are unchecked. The calculated gaps are 0.11 to 0.14 eV under the measured ones in Hara's thesis (Kyoto University). So these values are this method's, and aren't known to be a real contact's.", "properties": {}}, "notes": ["with one cell, the barrier is that of the arrangement found, and another search could give a different one", "every interface is clean and at 0 K; the search lets the outer 3 to 4 Å of each crystal mix, which for a reactive metal can take up most or all of the contact, as that may be only 11 Å thick", "the search is short and can miss the lowest arrangement, and the barriers have no image lowering or band bending", "the k-mesh is shifted to leave out the zone's centre, so states at a band's very edge aren't sampled; a negative barrier means that the Fermi level lies in the band, and its size is rough", "VASP supplied the band edges' small steps from the k-mesh to the true extrema, and the spin–orbit shift"], "electron_barrier_eV": 0.85, "hole_barrier_eV": 1.37, "hse06_band_gap_eV": 2.22, "interface_energy_J_per_m2": 0.97, "interface_energy_with_no_reservoir_J_per_m2": 2.27, "values_are": "means over the cells", "cells_without_a_result": 0, "barrier_standard_error_eV": 0.27, "barrier_standard_error_is": "from the 0.27 eV by which such a contact's cells usually scatter", "chemical_potentials_against_the_elements_eV": {"Si": -0.36, "C": -0.36, "Pt": -0.95, "Ga": -0.47}, "cells": [{"contact_face": "(100)", "contact_strains_percent": [3.8, 3.8], "area_angstrom2": 37.9, "formula": "C40Ga16Pt13Si44", "electron_barrier_eV": 0.85, "hole_barrier_eV": 1.37, "interface_energy_J_per_m2": 0.97, "rough_electron_barriers_at_the_semiconductors_upper_and_lower_faces_from_the_field_in_its_middle_eV": [0.99, 0.71], "k_mesh": [4, 4, 1], "largest_force_eV_per_angstrom": 0.112, "relaxation_settled": true, "thickest_mixed_layer_angstrom": 0.0, "contact_atoms": 29, "contact_atoms_over_3.6_angstrom_from_the_semiconductors": 18, "structure_from_the_learned_potential": {"lattice_angstrom": [[6.157, 0.0, 0.0], [0.0, 6.157, 0.0], [-1.593, -1.551, 36.838]], "species": ["Pt", "Pt", "Ga", "Ga", "Ga", "Ga", "Pt", "Pt", "Pt", "Pt", "Si", "Si", "Si", "Si", "C", "C", "C", "C", "Si", "Si", "Si", "Si", "C", "C", "C", "C", "Si", "Si", "Si", "Si", "C", "C", "C", "C", "Si", "Si", "Si", "Si", "C", "C", "C", "C", "Si", "Si", "Si", "Si", "C", "C", "C", "C", "Si", "Si", "Si", "Si", "C", "C", "C", "C", "Si", "Si", "Si", "Si", "C", "C", "C", "C", "Si", "Si", "Si", "Si", "C", "C", "C", "C", "Si", "Si", "Si", "Si", "C", "C", "C", "C", "Si", "Si", "Si", "Si", "C", "C", "C", "C", "Si", "Si", "Si", "Si", "Pt", "Pt", "Pt", "Ga", "Ga", "Ga", "Ga", "Pt", "Pt", "Ga", "Ga", "Ga", "Ga", "Pt", "Pt", "Ga", "Ga", "Ga", "Ga"], "cartesian_positions_angstrom": [[6.162, 4.628, -15.123], [3.083, 1.55, -15.131], [1.544, 0.009, -13.694], [4.621, 3.086, -13.694], [1.541, 3.087, -13.694], [4.619, 0.009, -13.694], [3.08, 4.626, -12.202], [0.002, 1.547, -12.202], [6.158, 4.626, -12.109], [3.079, 1.548, -12.11], [1.552, 4.624, -10.358], [4.63, 1.545, -10.359], [4.606, 4.624, -10.359], [1.527, 1.545, -10.359], [4.618, 6.163, -9.26], [1.539, 0.006, -9.26], [1.539, 3.084, -9.26], [4.618, 3.084, -9.26], [0.0, 6.16, -8.171], [0.0, 3.084, -8.171], [3.079, 0.005, -8.171], [3.079, 3.082, -8.171], [3.079, 4.622, -7.085], [0.0, 1.543, -7.085], [3.079, 1.543, -7.085], [0.0, 4.622, -7.084], [1.54, 4.62, -5.989], [4.618, 4.62, -5.989], [4.618, 1.542, -5.99], [1.54, 1.542, -5.99], [1.539, 0.002, -4.902], [1.539, 3.08, -4.902], [4.617, 0.002, -4.902], [4.617, 3.08, -4.902], [3.079, 3.079, -3.81], [3.079, 0.0, -3.81], [6.157, 3.079, -3.81], [6.157, 0.0, -3.81], [3.079, 4.618, -2.721], [3.079, 1.539, -2.721], [6.157, 4.618, -2.721], [6.157, 1.539, -2.721], [4.618, 1.539, -1.633], [4.618, 4.618, -1.633], [1.539, 1.539, -1.633], [1.539, 4.618, -1.633], [4.618, 3.079, -0.544], [4.618, 0.0, -0.544], [1.539, 3.079, -0.544], [1.539, 0.0, -0.544], [0.0, 0.0, 0.544], [0.0, 3.079, 0.544], [3.079, 0.0, 0.544], [3.079, 3.079, 0.544], [0.0, 1.539, 1.633], [0.0, 4.618, 1.633], [3.079, 1.539, 1.633], [3.079, 4.618, 1.633], [1.539, 4.618, 2.721], [1.539, 1.539, 2.721], [4.618, 4.618, 2.721], [4.618, 1.539, 2.721], [1.539, 0.0, 3.81], [1.539, 3.079, 3.81], [4.618, 0.0, 3.81], [4.618, 3.079, 3.81], [3.079, 3.076, 4.898], [3.08, -0.002, 4.902], [6.158, 3.076, 4.898], [6.157, -0.001, 4.902], [6.157, 4.612, 5.989], [6.157, 1.54, 5.99], [3.079, 1.54, 5.99], [3.08, 4.612, 5.989], [1.54, 4.611, 7.08], [1.54, 1.539, 7.081], [4.618, 1.543, 7.084], [4.619, 4.607, 7.083], [4.618, 6.153, 8.154], [1.539, 6.152, 8.162], [1.539, 3.076, 8.179], [4.618, 3.075, 8.194], [6.151, 6.152, 9.245], [3.085, 6.152, 9.243], [3.066, 3.072, 9.288], [0.014, 3.073, 9.289], [3.074, 4.631, 10.348], [0.005, 4.631, 10.349], [0.005, 1.515, 10.35], [3.075, 1.514, 10.349], [4.619, 4.621, 11.418], [4.619, 1.524, 11.421], [1.541, 1.277, 11.486], [1.542, 4.866, 11.489], [4.607, 3.074, 13.174], [1.534, 3.069, 13.186], [4.607, 6.147, 13.274], [0.101, 1.476, 14.599], [0.101, 4.662, 14.605], [2.952, 4.672, 14.605], [2.954, 1.469, 14.606], [4.596, 3.07, 15.993], [1.516, 6.148, 16.186], [6.083, 4.576, 17.48], [3.088, 1.586, 17.481], [6.088, 1.573, 17.48], [3.093, 4.563, 17.48], [1.502, 3.076, 18.889], [4.578, 6.153, 18.879], [3.037, 4.622, 20.294], [6.111, 1.542, 20.293], [3.039, 1.532, 20.294], [6.112, 4.613, 20.293]]}, "structure_relaxed_in_r2scan": {"lattice_angstrom": [[6.157, 0.0, 0.0], [0.0, 6.157, 0.0], [-1.571, -1.548, 36.851]], "species": ["Pt", "Pt", "Ga", "Ga", "Ga", "Ga", "Pt", "Pt", "Pt", "Pt", "Si", "Si", "Si", "Si", "C", "C", "C", "C", "Si", "Si", "Si", "Si", "C", "C", "C", "C", "Si", "Si", "Si", "Si", "C", "C", "C", "C", "Si", "Si", "Si", "Si", "C", "C", "C", "C", "Si", "Si", "Si", "Si", "C", "C", "C", "C", "Si", "Si", "Si", "Si", "C", "C", "C", "C", "Si", "Si", "Si", "Si", "C", "C", "C", "C", "Si", "Si", "Si", "Si", "C", "C", "C", "C", "Si", "Si", "Si", "Si", "C", "C", "C", "C", "Si", "Si", "Si", "Si", "C", "C", "C", "C", "Si", "Si", "Si", "Si", "Pt", "Pt", "Pt", "Ga", "Ga", "Ga", "Ga", "Pt", "Pt", "Ga", "Ga", "Ga", "Ga", "Pt", "Pt", "Ga", "Ga", "Ga", "Ga"], "cartesian_positions_angstrom": [[6.159, 4.622, -15.091], [3.078, 1.544, -15.113], [1.545, 0.005, -13.796], [4.616, 3.079, -13.796], [1.544, 3.08, -13.796], [4.614, 0.006, -13.796], [3.081, 4.62, -12.231], [0.001, 1.542, -12.232], [6.157, 4.621, -12.151], [3.078, 1.542, -12.156], [1.55, 4.62, -10.352], [4.63, 1.541, -10.354], [4.609, 4.619, -10.352], [1.528, 1.541, -10.354], [4.618, 6.159, -9.268], [1.54, 0.002, -9.267], [1.54, 3.08, -9.267], [4.618, 3.08, -9.267], [0.0, 6.157, -8.177], [0.0, 3.081, -8.177], [3.079, 0.002, -8.177], [3.079, 3.079, -8.177], [3.079, 4.619, -7.087], [0.001, 1.54, -7.087], [3.079, 1.54, -7.086], [0.001, 4.619, -7.086], [1.54, 4.619, -5.992], [4.618, 4.619, -5.992], [4.618, 1.54, -5.993], [1.54, 1.54, -5.993], [1.539, 0.001, -4.903], [1.539, 3.079, -4.903], [4.618, 0.001, -4.903], [4.618, 3.079, -4.903], [3.079, 3.079, -3.81], [3.079, 0.0, -3.81], [6.157, 3.079, -3.81], [6.157, 0.0, -3.81], [3.079, 4.618, -2.721], [3.079, 1.539, -2.721], [6.157, 4.618, -2.721], [6.157, 1.539, -2.721], [4.618, 1.539, -1.633], [4.618, 4.618, -1.633], [1.539, 1.539, -1.633], [1.539, 4.618, -1.633], [4.618, 3.079, -0.544], [4.618, 0.0, -0.544], [1.539, 3.079, -0.544], [1.539, 0.0, -0.544], [0.0, 0.0, 0.544], [0.0, 3.079, 0.544], [3.079, 0.0, 0.544], [3.079, 3.079, 0.544], [0.0, 1.539, 1.633], [0.0, 4.618, 1.633], [3.079, 1.539, 1.633], [3.079, 4.618, 1.633], [1.539, 4.618, 2.721], [1.539, 1.539, 2.721], [4.618, 4.618, 2.721], [4.618, 1.539, 2.721], [1.539, 0.0, 3.81], [1.539, 3.079, 3.81], [4.618, 0.0, 3.81], [4.618, 3.079, 3.81], [3.078, 3.078, 4.902], [3.079, -0.001, 4.905], [6.158, 3.078, 4.902], [6.157, -0.0, 4.906], [6.156, 4.613, 5.993], [6.157, 1.543, 5.993], [3.078, 1.542, 5.993], [3.078, 4.613, 5.993], [1.539, 4.614, 7.086], [1.539, 1.54, 7.087], [4.617, 1.546, 7.087], [4.617, 4.608, 7.088], [4.617, 6.156, 8.154], [1.539, 6.155, 8.167], [1.538, 3.077, 8.187], [4.618, 3.077, 8.196], [6.149, 6.155, 9.246], [3.085, 6.155, 9.246], [3.067, 3.077, 9.295], [0.011, 3.077, 9.296], [3.073, 4.638, 10.355], [0.004, 4.639, 10.356], [0.004, 1.514, 10.356], [3.073, 1.515, 10.355], [4.617, 4.614, 11.403], [4.617, 1.538, 11.404], [1.539, 1.297, 11.486], [1.538, 4.856, 11.487], [4.606, 3.077, 13.182], [1.534, 3.076, 13.222], [4.604, 6.154, 13.29], [0.116, 1.518, 14.658], [0.115, 4.632, 14.659], [2.932, 4.646, 14.661], [2.932, 1.505, 14.66], [4.594, 3.074, 15.976], [1.508, 6.154, 16.16], [6.081, 4.583, 17.519], [3.098, 1.568, 17.517], [6.081, 1.567, 17.519], [3.098, 4.581, 17.517], [1.509, 3.075, 18.881], [4.589, 6.153, 18.876], [3.055, 4.615, 20.257], [6.121, 1.535, 20.257], [3.055, 1.535, 20.257], [6.121, 4.614, 20.258]]}}], "notes_on_the_results": {"notes": ["the search could add or remove atoms at the chemical potentials given, as if from a reservoir, and the interface energy includes what that gained; had the two crystals been their only source, with pure elements left over, the same cells would give 2.27 J/m², or less if those elements reacted in turn"]}, "run_times": ["structure search with the learned potential PET-MAD (113 atoms): 722 s on 16 vCPUs (AMD EPYC).", "r²SCAN relaxation in our DFT code (113 atoms): 99 s on 16 vCPUs (AMD EPYC).", "r²SCAN single point in our DFT code (113 atoms): 149 s on 16 vCPUs (AMD EPYC)."]}